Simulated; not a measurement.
{"formula": "YHfPt2", "space_group": "P2_1/m", "property": "relaxed structure and formation energy", "method": {"name": "r²SCAN", "program": "our DFT code", "known_error": "On alloys and other crystals with few anions or none in our tests, it missed measured formation enthalpies by 0.05 eV per atom and volumes by 1.5% on average. Its competing phases and elements may have used any of our builds. Put on one zero, their energies agreed within 0.13 meV per atom in nine of ten, but about one magnetic run in fifty ended in another state."}, "notes": ["A learned potential took the relaxation's first steps, and DFT finished it. No distortion of lower symmetry was looked for, except any that an order of spins or orbitals brings, so the crystal may be unstable against one.", "The values with spin–orbit coupling rest on a further run, with no atom moved. All the others leave it out. In our tests on six compounds, our DFT code and VASP differed by 0.01 eV per atom on average in the coupling's effect on the formation energy.", "The hull is built from a list of measured and predicted phases of these elements, in the same method. Most of those were relaxed by a learned potential and then loosely by DFT, which in a few left the potential's cell as it was.", "In our tests the cohesive energies of 22 transition metals missed by 0.4 eV per atom on average, and a compound carries its elements' errors in proportion.", "The states at the Fermi level are averaged over about 0.1 eV.", "A label such as Pt1 counts that element's sites, in the structure's order.", "The formation energy is relative to hcp Y (ferromagnetic in r²SCAN, unlike the real metal; the moments lower that metal by about 40 meV per Y atom), hcp Hf and fcc Pt.", "Our list of phases has no other structure of this formula, so none was compared."], "structure": {"cell": {"a": 5.692, "b": 4.46, "c": 6.834, "beta": 110.15}, "sites": [["Y", "2e", 0.18, 0.25, 0.4037], ["Hf", "2e", 0.6388, 0.25, 0.8933], ["Pt", "2e", 0.117, 0.25, 0.8933], ["Pt", "2e", 0.6306, 0.25, 0.2791]], "relaxed_in": "r²SCAN", "before_relaxation": {"source": "a calculated one from the Alexandria database", "space_group": "P2_1/m", "cell": {"a": 5.728, "b": 4.492, "c": 6.827, "beta": 110.14}, "sites": [["Y", "2e", 0.1793, 0.25, 0.4033], ["Hf", "2e", 0.6392, 0.25, 0.8934], ["Pt", "2e", 0.1171, 0.25, 0.8925], ["Pt", "2e", 0.6293, 0.25, 0.2802]]}}, "values": {"formation_energy_eV_per_atom": -1.215, "energy_above_hull_meV_per_atom": 71, "cohesive_energy_eV_per_atom": 6.68, "band_gap_eV": 0.0, "states_at_fermi_level_per_eV_per_atom": 0.42, "unenhanced_sommerfeld_coefficient_mJ_per_K2_per_mol_of_atoms": 1.0, "density_g_per_cm3": 13.41, "volume_Å3_per_atom": 20.36, "magnetic_order": "none", "formation_energy_with_spin_orbit_eV_per_atom": -1.2, "band_gap_with_spin_orbit_eV": 0.0, "states_at_fermi_level_with_spin_orbit_per_eV_per_atom": 0.42, "dimensions_of_bonding": 3, "is_polar": false, "nearest_neighbours_Å": {"Hf–Pt": 2.65, "Y–Pt": 2.94}, "neighbours": {"Y": "8 Pt at 2.94 to 3.49 Å, 3 Hf (2 at 3.41 and 1 at 3.46 Å) and 2 Y at 3.57 Å", "Hf": "7 Pt at 2.65 to 2.97 Å, 2 Hf at 3.34 Å and 3 Y (2 at 3.41 and 1 at 3.46 Å)", "Pt1": "4 Hf (1 at 2.72, 2 at 2.76 and 1 at 2.97 Å), 4 Y (2 at 3.10, 1 at 3.38 and 1 at 3.49 Å) and 5 Pt (2 at 3.10, 1 at 3.19 and 2 at 3.20 Å)", "Pt2": "3 Hf (1 at 2.65 and 2 at 2.73 Å), 4 Y (1 at 2.94, 1 at 2.97 and 2 at 3.04 Å) and 3 Pt (2 at 3.10 and 1 at 3.19 Å)"}, "lowest_mixture_of_other_formulas": [{"formula": "HfPt", "space_group": "Cmcm", "share_of_atoms": 0.5, "formation_energy_eV_per_atom": -1.221, "structure_is_from": "the Materials Project"}, {"formula": "YPt", "space_group": "Pnma", "share_of_atoms": 0.5, "formation_energy_eV_per_atom": -1.351, "structure_is_from": "the Materials Project"}], "energy_above_that_mixture_meV_per_atom": 71}, "notes_on_the_results": {"notes": ["No lower state came from starting with parallel spins."]}, "run_times": {"relaxation_and_ground_state": ["The learned potential PET-MAD, first guess at the structure, which DFT may not use (8 atoms): 19 s on 4 vCPUs (AMD EPYC).", "Our DFT code, r²SCAN single point, 4 runs (8 atoms): from 11 s (200 k-points, light settings) to 29 s (60 k-points, spin-polarised) on 4 vCPUs (AMD EPYC), summing to 78 s.", "Our DFT code, r²SCAN single point (8 atoms, 560 k-points): 12 s on 16 vCPUs (AMD EPYC).", "Our DFT code, r²SCAN relaxation (8 atoms, 240 k-points, 6 steps): 13 s on 16 vCPUs (AMD EPYC).", "Our DFT code, r²SCAN single point with band energies (8 atoms, 270 k-points, bands at 388 k-points): 12 s on 16 vCPUs (AMD EPYC).", "Our DFT code, r²SCAN single point with density of states (8 atoms, 120 k-points, 960-point k-mesh for the density of states): 13 s on 16 vCPUs (AMD EPYC).", "Our DFT code, r²SCAN+SOC single point with density of states (8 atoms, 120 k-points, 960-point k-mesh for the density of states): 38 s on 16 vCPUs (AMD EPYC).", "Together these used 30 vCPU-minutes."]}}